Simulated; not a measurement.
{"material": "amorphous SiO₂/largely crystalline HfO₂ with an oxide layer of 50% Lu and 50% P", "family": "dipole layers between amorphous silica and largely crystalline hafnia", "design": {"dopant": "P", "codopant": "Lu", "share": 50}, "added_cations_1e14_per_cm2": {"Lu": 3.63, "P": 3.63}, "method": "Learned potentials made this structure. NEP89 quenched the two films, and PET-MAD relaxed them, and then, with every mass set to 25 u, melted the middle of the stack at 5000 K, held it at 3200 K for 4.5 ps, cooled it to 1400 K in 9 ps and then to 100 K, and relaxed it. r²SCAN at 500 eV (PAW, Γ point, dipole correction) then relaxed it for up to 12 steps, towards 0.12 eV/Å. Atoms tagged 0 stayed where the potentials put them, and those tagged 2 moved as one body. The undoped stacks' and crystalline oxides' values were calculated beforehand in the DFT code, with the same PAW files. A threshold shift is the vacuum step of a blank, which is the same stack with a layer of HfO₂, less this stack's. In trials with P alone, no chain of bonds joined the silica to the hafnia in 3 of 16 cells. The shift of such a cell is that of two separate faces with the oxide between them, and not of a bonded gate stack.", "check_against_measurements": "This method missed its check: for six elements, differences between mean shifts were 0.32 V off, where 0.25 was allowed and predicting no change gives 0.44. That supports a large change's direction, and not its size. The other quantities are unchecked. No measured shift was compared for Lu. No measured shift was compared for P.", "limits": "There is no silicon channel, gate metal or fixed charge, and the layer was put at the interface by hand. The potentials have no explicit long-range electrostatics. PET-MAD's energies favour large dipoles more than r²SCAN's do, so it probably exaggerates differences between layers. The slab's free faces can set its gap. The melt's height is fixed by an assumed volume for each oxide, which the added thickness mostly repeats.", "note": "This is one small glass. Its step scatters from glass to glass by 0.6 to 1.2 V, depending on the layer, so only the mean of many is a prediction. A state's shares are as the DFT code divides it among the atoms, and another division would give other shares.", "zero_of_the_shifts": "The blank only adds HfO₂ to HfO₂, which should shift nothing, yet its vacuum step lies 0.26 ± 0.05 V from that of the stack with no layer, for an unknown cause. So the zero of these shifts is unsure by about that much, and those from the blank were mostly more negative than the measured ones.", "threshold_shift_of_all_cells_V": {"mean": -0.295, "standard_error": 0.094, "cells": 126, "mean_from_the_stack_with_no_layer": -0.034}, "r2SCAN": {"vacuum_step_hafnia_less_silica_eV": -0.95, "slab_gap_eV": 3.787, "highest_filled_state_shares": {"Si": 0.0, "O": 0.96, "Hf": 0.04, "Lu": 0.0, "P": 0.0}, "lowest_empty_state_shares": {"Si": 0.0, "O": 0.58, "Hf": 0.37, "Lu": 0.04, "P": 0.01}, "threshold_shift_V": -0.845, "largest_force_left_eV_per_angstrom": 0.083, "dopants": {"Lu": {"effective_coordination_number": 4.54, "oxygen_bond_angstrom": 2.144, "share_of_its_oxygens_on_Si": 0.33, "share_of_its_oxygens_on_Hf": 0.28}, "P": {"effective_coordination_number": 3.91, "oxygen_bond_angstrom": 1.537, "share_of_its_oxygens_on_Si": 0.13, "share_of_its_oxygens_on_Hf": 0.27}}, "Si_O_Si_bridges": 44, "oxygens_on_one_Si": 8, "O_O_bonds": 0}, "structure_from_the_learned_potentials": {"cell_angstrom": [10.5, 10.5, 30.0], "elements": "Si O O Si O O Si O O O O O O O O O O O Si Si O Si O O O O Si Si O O Si O O Si Si O Si O Si Si O O O O Si Si O O O O O O O Si Si O O O Si Si Si O O Si O O O Si O O O Si O O O O Hf O O O O Hf O O O O Hf O O O O O O Hf O Hf O O Hf O O O O Hf Hf Hf Hf Hf O Hf Hf Hf Hf O Hf Hf Hf O Hf O O O O Hf O Hf O O O O O O O O O O Hf O O Hf O Hf O O Lu O O P O O O O Lu Lu O O P P O O O P Lu O O O O O", "tags": "001001101000110110010000100110111011001001111000011011011100100101110101111211211112112222121222212212221121211121221122111221112212122211222112111111111111111111111111", "positions_angstrom": [[9.808, 4.388, 6.157], [6.827, 3.411, 7.95], [9.94, 6.82, 12.166], [0.954, 9.727, 6.604], [6.502, 7.398, 5.608], [4.776, 6.793, 10.138], [2.997, 4.492, 9.321], [2.878, 5.903, 8.513], [8.445, 7.594, 9.959], [0.759, 0.532, 5.618], [5.803, 4.938, 6.16], [9.678, 7.114, 7.612], [3.232, 4.895, 10.958], [2.028, 1.342, 13.317], [9.866, 4.404, 7.771], [2.959, 8.379, 9.26], [0.445, 9.862, 13.51], [4.779, 7.23, 7.445], [6.358, 0.833, 6.592], [9.277, 9.678, 13.535], [8.28, 4.0, 5.762], [10.03, 7.358, 6.049], [0.396, 3.266, 5.664], [7.738, 0.859, 7.491], [6.426, 4.068, 10.49], [0.888, 8.255, 5.923], [6.811, 3.658, 6.354], [9.539, 7.969, 11.102], [1.988, 10.002, 11.3], [4.859, 0.7, 7.308], [0.018, 4.095, 9.199], [2.557, 7.373, 11.555], [6.53, 3.537, 13.178], [3.263, 0.778, 7.742], [5.828, 3.24, 9.228], [3.802, 2.235, 11.47], [3.914, 7.117, 8.788], [10.159, 9.804, 7.626], [4.387, 1.15, 10.503], [6.037, 6.415, 6.803], [4.265, 3.652, 8.769], [7.921, 2.093, 11.62], [5.722, 1.69, 9.729], [1.614, 3.684, 9.178], [3.823, 6.386, 11.398], [0.844, 1.93, 6.469], [7.196, 6.24, 7.962], [6.655, 10.052, 5.611], [10.175, 5.834, 5.482], [0.011, 1.266, 11.712], [10.423, 5.384, 10.154], [2.39, 1.992, 7.032], [0.402, 8.341, 10.276], [1.142, 0.348, 12.399], [7.415, 8.677, 6.005], [8.939, 9.169, 12.024], [9.679, 2.952, 9.936], [3.303, 0.798, 9.345], [9.21, 0.554, 8.138], [8.287, 7.394, 8.38], [9.254, 1.67, 10.791], [6.299, 2.237, 5.747], [8.869, 8.301, 5.361], [1.973, 8.542, 10.565], [10.222, 1.77, 7.669], [8.641, 4.564, 11.905], [5.871, 8.592, 12.912], [7.327, 3.676, 11.805], [7.6, 8.695, 7.648], [9.002, 0.472, 9.73], [2.43, 9.941, 7.272], [10.08, 5.255, 11.768], [0.271, 6.487, 16.001], [9.783, 8.949, 17.822], [8.046, 7.505, 19.622], [6.231, 9.006, 24.628], [8.064, 5.536, 19.829], [2.734, 0.282, 21.008], [2.732, 9.009, 24.63], [9.33, 3.511, 16.498], [8.292, 3.326, 19.529], [2.95, 9.478, 17.912], [3.554, 7.2, 17.161], [4.477, 6.603, 22.625], [1.738, 9.4, 16.196], [6.353, 0.134, 20.916], [4.476, 2.605, 24.202], [9.729, 6.567, 24.586], [0.979, 9.328, 22.816], [2.729, 3.754, 24.639], [6.677, 1.898, 16.269], [6.227, 1.312, 24.572], [1.59, 0.186, 18.622], [2.73, 10.443, 23.096], [0.971, 1.358, 22.617], [6.231, 10.444, 23.1], [4.475, 1.353, 22.616], [7.475, 1.035, 18.616], [9.73, 10.447, 23.102], [9.731, 9.011, 24.634], [9.664, 5.232, 21.054], [4.48, 9.326, 22.81], [7.98, 1.356, 22.62], [4.481, 7.859, 24.206], [0.959, 0.968, 20.302], [7.679, 1.711, 20.589], [0.977, 2.605, 24.206], [4.565, 4.331, 20.481], [6.224, 3.754, 24.629], [0.866, 4.754, 20.186], [10.497, 8.398, 16.1], [0.307, 4.792, 16.904], [7.982, 7.86, 24.207], [2.726, 5.012, 20.998], [6.227, 5.194, 23.105], [2.728, 5.195, 23.112], [8.313, 9.31, 18.999], [3.616, 1.977, 15.909], [0.98, 7.862, 24.211], [9.727, 1.315, 24.577], [6.934, 9.147, 17.578], [3.293, 3.962, 14.384], [5.938, 2.681, 20.762], [9.729, 5.197, 23.113], [7.982, 6.606, 22.624], [5.895, 0.239, 17.272], [4.539, 0.056, 18.768], [6.362, 5.236, 20.871], [7.98, 4.08, 22.819], [7.983, 9.328, 22.814], [4.323, 9.884, 16.383], [2.73, 6.566, 24.583], [4.449, 4.268, 16.549], [2.725, 1.312, 24.567], [0.978, 4.081, 22.824], [6.232, 6.564, 24.577], [7.785, 3.1, 17.581], [4.853, 10.253, 11.357], [4.475, 4.077, 22.814], [7.977, 2.608, 24.206], [9.727, 3.756, 24.639], [4.526, 1.134, 20.501], [3.724, 2.751, 19.67], [0.975, 6.608, 22.629], [2.466, 3.365, 12.595], [1.967, 3.75, 16.492], [5.3, 0.425, 13.75], [5.936, 7.02, 13.435], [7.054, 4.972, 17.873], [0.696, 4.429, 12.534], [9.989, 5.218, 18.636], [4.397, 5.859, 18.99], [2.957, 0.169, 14.913], [6.924, 1.754, 14.099], [9.116, 8.641, 14.763], [3.529, 9.298, 13.368], [3.345, 3.482, 15.827], [4.853, 9.773, 12.838], [1.918, 5.698, 18.502], [8.516, 0.518, 13.898], [7.18, 6.5, 12.902], [3.13, 6.644, 18.543], [5.452, 6.046, 16.805], [0.756, 2.856, 19.897], [5.684, 6.989, 14.939], [9.503, 0.267, 20.541], [2.794, 7.927, 19.319], [4.63, 6.361, 12.791]]}, "structure_after_r2SCAN": {"cell_angstrom": [10.5, 10.5, 30.0], "elements": "Si O O Si O O Si O O O O O O O O O O O Si Si O Si O O O O Si Si O O Si O O Si Si O Si O Si Si O O O O Si Si O O O O O O O Si Si O O O Si Si Si O O Si O O O Si O O O Si O O O O Hf O O O O Hf O O O O Hf O O O O O O Hf O Hf O O Hf O O O O Hf Hf Hf Hf Hf O Hf Hf Hf Hf O Hf Hf Hf O Hf O O O O Hf O Hf O O O O O O O O O O Hf O O Hf O Hf O O Lu O O P O O O O Lu Lu O O P P O O O P Lu O O O O O", "tags": "001001101000110110010000100110111011001001111000011011011100100101110101111211211112112222121222212212221121211121221122111221112212122211222112111111111111111111111111", "positions_angstrom": [[9.808, 4.388, 6.157], [6.827, 3.411, 7.95], [9.941, 6.788, 12.17], [0.954, 9.727, 6.604], [6.502, 7.398, 5.608], [4.767, 6.78, 10.14], [2.99, 4.487, 9.308], [2.878, 5.903, 8.513], [8.44, 7.576, 9.961], [0.759, 0.532, 5.618], [5.803, 4.938, 6.16], [9.678, 7.114, 7.612], [3.228, 4.871, 10.944], [2.044, 1.3, 13.316], [9.866, 4.404, 7.771], [2.954, 8.374, 9.256], [0.464, 9.82, 13.494], [4.779, 7.23, 7.445], [6.358, 0.833, 6.592], [9.298, 9.632, 13.546], [8.28, 4.0, 5.762], [10.03, 7.358, 6.049], [0.396, 3.266, 5.664], [7.738, 0.859, 7.491], [6.433, 4.044, 10.496], [0.888, 8.255, 5.923], [6.811, 3.658, 6.354], [9.534, 7.937, 11.109], [1.988, 9.986, 11.283], [4.859, 0.7, 7.308], [0.02, 4.082, 9.196], [2.543, 7.35, 11.542], [6.541, 3.514, 13.184], [3.263, 0.778, 7.742], [5.829, 3.23, 9.228], [3.863, 2.194, 11.481], [3.914, 7.117, 8.788], [10.159, 9.804, 7.626], [4.42, 1.114, 10.494], [6.037, 6.415, 6.803], [4.265, 3.652, 8.769], [7.928, 2.071, 11.622], [5.74, 1.672, 9.709], [1.614, 3.672, 9.155], [3.806, 6.362, 11.392], [0.844, 1.93, 6.469], [7.196, 6.24, 7.962], [6.655, 10.052, 5.611], [10.175, 5.834, 5.482], [0.021, 1.247, 11.71], [10.433, 5.366, 10.156], [2.39, 1.992, 7.032], [0.391, 8.318, 10.279], [1.148, 0.322, 12.392], [7.415, 8.677, 6.005], [8.939, 9.134, 12.037], [9.688, 2.934, 9.933], [3.315, 0.788, 9.346], [9.21, 0.554, 8.138], [8.287, 7.394, 8.38], [9.262, 1.655, 10.791], [6.299, 2.237, 5.747], [8.869, 8.301, 5.361], [1.964, 8.525, 10.557], [10.222, 1.77, 7.669], [8.668, 4.518, 11.913], [5.873, 8.528, 12.9], [7.338, 3.655, 11.812], [7.6, 8.695, 7.648], [9.005, 0.459, 9.729], [2.43, 9.941, 7.272], [10.099, 5.226, 11.77], [0.195, 6.401, 16.103], [9.735, 8.903, 17.838], [8.076, 7.378, 19.633], [6.221, 8.884, 24.669], [8.072, 5.407, 19.866], [2.728, 0.171, 21.047], [2.723, 8.886, 24.671], [9.383, 3.378, 16.602], [8.3, 3.202, 19.573], [2.947, 9.398, 17.945], [3.559, 7.039, 17.138], [4.468, 6.481, 22.667], [1.719, 9.298, 16.238], [6.346, 0.012, 20.944], [4.466, 2.483, 24.243], [9.719, 6.445, 24.628], [0.97, 9.205, 22.858], [2.72, 3.632, 24.68], [6.706, 1.782, 16.284], [6.217, 1.19, 24.614], [1.59, 0.099, 18.65], [2.72, 10.32, 23.138], [0.962, 1.235, 22.658], [6.222, 10.321, 23.141], [4.466, 1.23, 22.657], [7.435, 0.932, 18.65], [9.721, 10.325, 23.144], [9.721, 8.888, 24.676], [9.645, 5.09, 21.106], [4.471, 9.203, 22.852], [7.97, 1.234, 22.662], [4.471, 7.737, 24.248], [0.951, 0.853, 20.342], [7.667, 1.599, 20.637], [0.967, 2.483, 24.248], [4.57, 4.223, 20.521], [6.214, 3.632, 24.671], [0.865, 4.651, 20.259], [10.47, 8.32, 16.142], [0.336, 4.701, 16.982], [7.972, 7.737, 24.248], [2.734, 4.901, 21.04], [6.218, 5.072, 23.147], [2.718, 5.072, 23.153], [8.284, 9.2, 19.063], [3.6, 1.893, 15.893], [0.97, 7.739, 24.253], [9.718, 1.192, 24.618], [6.896, 9.022, 17.635], [3.338, 3.899, 14.383], [5.941, 2.567, 20.828], [9.72, 5.075, 23.154], [7.973, 6.483, 22.666], [5.897, 0.132, 17.297], [4.525, -0.024, 18.784], [6.368, 5.118, 20.902], [7.97, 3.957, 22.861], [7.974, 9.206, 22.855], [4.311, 9.8, 16.397], [2.72, 6.444, 24.624], [4.508, 4.15, 16.546], [2.716, 1.19, 24.609], [0.969, 3.958, 22.866], [6.223, 6.441, 24.618], [7.805, 2.967, 17.625], [4.877, 10.205, 11.333], [4.465, 3.954, 22.856], [7.968, 2.486, 24.248], [9.717, 3.634, 24.68], [4.519, 1.022, 20.543], [3.746, 2.644, 19.694], [0.966, 6.486, 22.67], [2.496, 3.316, 12.594], [2.009, 3.708, 16.484], [5.355, 0.365, 13.726], [5.934, 6.953, 13.407], [7.079, 4.848, 17.895], [0.73, 4.41, 12.526], [10.011, 5.114, 18.709], [4.412, 5.75, 19.006], [2.926, 0.07, 14.933], [6.951, 1.719, 14.114], [9.13, 8.586, 14.764], [3.543, 9.268, 13.342], [3.374, 3.404, 15.822], [4.876, 9.728, 12.819], [1.936, 5.558, 18.524], [8.557, 0.481, 13.917], [7.151, 6.426, 12.818], [3.144, 6.511, 18.531], [5.499, 5.946, 16.817], [0.781, 2.747, 19.971], [5.731, 6.896, 14.914], [9.488, 0.145, 20.564], [2.792, 7.804, 19.29], [4.6, 6.327, 12.791]]}, "run_times": ["melt and quench of 2 cells with the learned potential PET-MAD, 64 runs (168 atoms): 2,691 to 5,800 s each on 4 vCPUs (AMD EPYC, Intel Xeon).", "r²SCAN relaxation, 128 runs (168 atoms): 142 to 1,393 s each on 16 vCPUs (AMD EPYC, Intel Xeon).", "HSE06 single point, 4 runs (168 atoms): 432 to 876 s each on 16 vCPUs (AMD EPYC, Intel Xeon)."]}